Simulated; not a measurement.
{"material": "amorphous Ga₃₀Sn₆Te₆₄", "family": "infrared chalcogenide glasses", "design": {"base": "Te", "second": "Ga", "second_percent": 30, "third": "Sn", "third_percent": 6, "fourth": null, "fourth_percent": 0}, "nominal_atomic_percent": {"Ga": 30.0, "Sn": 6.0, "Te": 64.0}, "method": "One cell of this glass, which learned potentials quenched from the melt and DFT then relaxed. One cell's values scatter about the glass's. The melts were cooled under a load, which was chosen to bring six trial glasses near their measured densities. So fast a quench leaves more disorder than a real glass has, and the composition may really crystallise or unmix. VASP then calculated the cells in r²SCAN+rVV10 at one k-point, without spin. A cell counts as relaxed if no force is over 0.15 eV/Å. A learned potential proposes how the ions follow a strain or a field, and directions in which it slides are pinned. That can leave one cell's modulus a fifth too high. The moduli are Voigt's averages, an upper bound. Neighbours are counted within 0.4 Å of the sum of their covalent radii but not across four-membered rings, and their means are over the atoms. The mean bond length averages each kind of bond's median. The formation energy is from the elements' crystals and molecules, whose runs had their own cutoff and k-meshes, with no correction. The electrons' responses are plain r²SCAN's. The spectrum is of independent electrons on a finer mesh, with the empty bands raised by HSE06's shift. Tauc's line is fitted where α is 100,000 to 400,000 per cm. The index is at 1550 nm, from that spectrum alone. The index leaves out the defects' absorption, below the Tauc gap or under 0.25 eV in r²SCAN. A nearly gapless cell's index can be a fifth from the others'.", "check_against_measurements": {"summary": "Against measurements on chalcogenide films and glasses, this method's mean error, and its root-mean-square error in a change, were: density 3% low and 4% (32 cases, and 1 with no value); Young's modulus 14% low and 20% (32 cases); index 7% high and 11% (18 cases); dielectric constant κ 4% high and 24% (8 cases, and 2 with no value); Tauc gap 22% low and 29% (27 cases). Over amorphous materials of all sorts, they were 1% high and 2% for 50 bond lengths, and 1% high and 13% for 53 coordination numbers. Between like materials the Tauc gap did no better than predicting no change. There were too few cases to judge dielectric constant κ. No formation energy or thermal conductivity was compared.", "properties": {"density": {"bar": "met", "least_change_taken_as_resolved": "10%"}, "Young's modulus": {"bar": "missed, with an error in a change of 20%, against a bar of 13% and 44% for predicting no change", "least_change_taken_as_resolved": "22%"}, "refractive index": {"bar": "missed, with an error in a change of 11%, against a bar of 3.5% and 22% for predicting no change", "least_change_taken_as_resolved": "13%"}, "mean bond length": {"bar": "missed, with an error in a change of 2.7% among films, against a bar of 2% and 22% for predicting no change", "least_change_taken_as_resolved": "4%"}, "mean coordination number": {"bar": "missed, with an error in a change of 13% (15% among films), against a bar of 10% and 69% for predicting no change", "least_change_taken_as_resolved": "17%"}}, "failed": {"Tauc gap, between like materials": "an error in a change of 29%, against a bar of 9% and 24% for predicting no change"}}, "atoms_in_the_cell": {"Ga": 30, "Sn": 6, "Te": 64}, "density_g_per_cm3": 5.452, "youngs_modulus_gpa": 26.249, "mean_coordination": 3.0, "mean_bond_length_angstrom": 2.71, "formation_energy_ev_per_atom": -0.236, "refractive_index": 3.896, "tauc_gap_ev": 0.886, "bulk_modulus_gpa": 18.881, "shear_modulus_gpa": 10.348, "hse06_gap_between_levels_at_gamma_ev": 0.256, "failures": ["It gave no response to a field. Its gap in r²SCAN is under 0.25 eV, which is too narrow for a finite field."], "structure_from_the_learned_potential": {"cubic_cell_side_angstrom": 14.939, "positions_angstrom": {"Ga": [[8.34, 6.087, 0.966], [12.022, 9.884, 8.097], [13.615, 4.16, 4.349], [1.429, 3.474, 1.802], [8.903, 7.886, 6.54], [8.943, 2.735, 2.568], [14.26, 0.581, 11.967], [2.108, 7.466, 11.784], [14.581, 4.768, 13.201], [5.85, 9.995, 5.859], [0.527, 12.31, 8.817], [5.292, 3.784, 1.283], [13.226, 13.353, 5.886], [7.246, 1.796, 11.071], [3.033, 5.253, 8.596], [14.726, 4.154, 10.877], [11.177, 9.603, 14.87], [5.097, 11.441, 13.598], [10.574, 10.039, 11.148], [6.845, 5.442, 4.508], [11.316, 12.808, 2.985], [14.076, 10.963, 2.423], [5.868, 6.829, 7.877], [10.939, 2.611, 10.335], [2.112, 11.87, 0.188], [4.756, 13.328, 7.26], [10.836, 1.025, 4.717], [0.063, 7.047, 3.387], [4.467, 1.531, 9.438], [6.362, 13.234, 10.56]], "Sn": [[11.83, 6.684, 10.926], [4.791, 14.541, 0.686], [2.384, 4.537, 5.078], [7.67, 6.18, 12.685], [4.797, 10.909, 2.411], [11.045, 13.862, 10.858]], "Te": [[2.309, 10.427, 9.307], [8.66, 3.911, 10.483], [3.63, 11.201, 6.233], [13.586, 8.701, 14.357], [8.046, 14.524, 12.113], [10.135, 11.479, 8.999], [6.603, 14.526, 3.956], [13.091, 9.155, 10.498], [8.249, 1.706, 4.902], [7.89, 5.406, 6.898], [14.741, 6.032, 5.861], [14.045, 12.984, 11.002], [0.943, 9.496, 3.474], [3.573, 9.667, 14.91], [14.409, 11.551, 14.808], [14.188, 3.064, 0.295], [4.656, 7.909, 11.219], [2.29, 5.897, 2.471], [4.402, 0.284, 5.473], [10.36, 11.494, 13.257], [6.344, 10.801, 11.413], [3.879, 13.912, 9.718], [0.929, 6.301, 9.709], [8.786, 8.356, 14.774], [12.522, 4.524, 9.308], [6.75, 12.095, 0.6], [13.011, 5.732, 2.288], [0.108, 0.468, 14.489], [13.892, 0.459, 7.326], [7.338, 13.562, 8.01], [11.494, 10.209, 2.586], [5.782, 7.897, 4.04], [7.643, 11.441, 4.522], [1.511, 10.014, 11.92], [9.397, 4.176, 14.357], [1.422, 14.158, 7.165], [9.233, 5.295, 3.269], [2.976, 2.838, 7.686], [5.262, 5.465, 10.065], [7.123, 9.196, 8.025], [0.797, 1.873, 10.303], [7.45, 2.303, 0.429], [14.042, 11.057, 6.882], [12.206, 6.063, 13.623], [11.441, 7.82, 6.634], [10.786, 0.728, 8.556], [5.77, 6.189, 0.499], [3.295, 2.454, 0.307], [9.296, 7.731, 10.564], [0.528, 2.285, 3.965], [4.849, 2.363, 11.872], [11.631, 3.221, 5.817], [8.475, 8.739, 3.961], [5.215, 3.545, 3.909], [1.63, 6.239, 13.978], [10.599, 13.456, 5.479], [3.301, 13.422, 13.321], [3.56, 7.001, 6.662], [11.794, 1.509, 12.532], [9.732, 14.098, 1.358], [13.898, 13.504, 3.282], [11.232, 1.407, 2.076], [6.996, 1.379, 8.382], [2.818, 13.155, 2.411]]}}, "structure_relaxed_by_dft": {"cubic_cell_side_angstrom": 14.95, "positions_angstrom": {"Ga": [[8.471, 6.14, 0.951], [11.984, 9.883, 8.098], [13.672, 4.117, 4.361], [1.467, 3.44, 1.789], [8.862, 7.871, 6.48], [8.983, 2.762, 2.555], [14.178, 0.571, 11.95], [2.091, 7.525, 11.898], [14.508, 4.807, 13.247], [5.766, 9.871, 5.851], [0.544, 12.339, 8.821], [5.373, 3.733, 1.275], [13.203, 13.356, 5.978], [7.165, 1.829, 11.05], [2.973, 5.241, 8.654], [14.678, 4.244, 10.898], [11.208, 9.662, 14.885], [5.2, 11.478, 13.574], [10.59, 10.136, 11.201], [6.821, 5.497, 4.454], [11.315, 12.805, 3.013], [14.136, 10.977, 2.504], [5.888, 6.751, 7.926], [10.907, 2.649, 10.315], [2.213, 11.819, 0.218], [4.697, 13.314, 7.207], [10.798, 1.004, 4.77], [0.145, 7.017, 3.419], [4.43, 1.528, 9.28], [6.367, 13.243, 10.464]], "Sn": [[11.757, 6.715, 10.9], [4.866, 14.574, 0.671], [2.472, 4.472, 5.088], [7.682, 6.191, 12.772], [4.977, 10.889, 2.347], [10.982, 13.923, 10.8]], "Te": [[2.353, 10.479, 9.404], [8.614, 3.928, 10.546], [3.583, 11.14, 6.287], [13.63, 8.76, 14.407], [7.969, 14.56, 12.078], [10.1, 11.483, 8.982], [6.508, 14.63, 3.893], [13.082, 9.165, 10.498], [8.221, 1.727, 4.859], [7.867, 5.369, 6.852], [14.854, 5.962, 5.882], [14.043, 13.024, 10.974], [1.036, 9.476, 3.454], [3.693, 9.646, 14.859], [14.493, 11.515, 14.879], [14.181, 3.088, 0.338], [4.632, 7.903, 11.247], [2.382, 5.848, 2.497], [4.271, 0.242, 5.405], [10.467, 11.623, 13.314], [6.451, 10.83, 11.397], [3.855, 13.933, 9.671], [0.914, 6.399, 9.78], [8.814, 8.467, 14.832], [12.523, 4.556, 9.27], [6.876, 12.118, 0.566], [13.104, 5.71, 2.302], [0.159, 0.523, 14.42], [13.868, 0.411, 7.487], [7.296, 13.569, 7.902], [11.558, 10.203, 2.612], [5.572, 7.833, 4.001], [7.637, 11.285, 4.525], [1.475, 10.087, 11.99], [9.613, 4.28, 14.312], [1.378, 14.114, 7.031], [9.282, 5.319, 3.282], [2.591, 2.793, 7.742], [5.22, 5.438, 10.145], [7.093, 9.14, 8.01], [0.909, 1.993, 10.523], [7.57, 2.351, 0.377], [14.034, 11.033, 6.915], [12.111, 6.137, 13.619], [11.408, 7.776, 6.689], [10.71, 0.81, 8.503], [5.861, 6.17, 0.513], [3.355, 2.397, 0.317], [9.241, 7.832, 10.663], [0.629, 2.253, 3.995], [4.712, 2.339, 11.743], [11.645, 3.226, 5.783], [8.484, 8.751, 3.909], [5.262, 3.515, 3.904], [1.611, 6.166, 14.028], [10.58, 13.424, 5.508], [3.314, 13.392, 13.319], [3.592, 6.929, 6.667], [11.766, 1.562, 12.531], [9.729, 14.13, 1.384], [13.895, 13.525, 3.359], [11.268, 1.381, 2.13], [6.957, 1.398, 8.319], [2.919, 13.106, 2.417]]}}, "run_times": ["melt and quench on a learned NEP in LAMMPS, and an anneal on PET-MAD-S 1.6, 6 runs (100 atoms): 936 to 1,015 s each on 4 vCPUs (AMD EPYC).", "r²SCAN+rVV10 relaxation in VASP, 6 runs (100 atoms): 680 to 2,081 s each on 16 vCPUs (AMD EPYC).", "r²SCAN response to a field in VASP, with no result, 3 runs: 133 to 152 s each on 16 vCPUs (AMD EPYC).", "r²SCAN+rVV10 elastic constants in VASP, 6 runs (100 atoms): 993 to 2,296 s each on 16 vCPUs (AMD EPYC, Intel Xeon).", "HSE06 levels in VASP, 4 runs (100 atoms): 196 to 372 s each on 16 vCPUs (AMD EPYC, Intel Xeon).", "r²SCAN optical spectrum in VASP, 4 runs (100 atoms): 503 to 1,000 s each on 16 vCPUs (AMD EPYC, Intel Xeon).", "r²SCAN response to a field in VASP (100 atoms): 3,229 s on 16 vCPUs (AMD EPYC).", "r²SCAN+rVV10 force constants in VASP (100 atoms): 733 s on 16 vCPUs (AMD EPYC)."]}